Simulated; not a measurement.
{"formula": "TaAu3Po4", "space_group": "P-43m", "property": "spin–orbit splittings at the band edges", "method": {"name": "r²SCAN with spin–orbit coupling", "program": "dft", "known_error": "In our tests on 11 semiconductors with no atom heavier than tellurium, r²SCAN's split-off energies were typically 5% under the measured ones (in Carrier and Wei, arXiv:cond-mat/0403409), while its gaps are usually too narrow, and its spin splittings have had only one test against measurement (Sakano et al., arXiv:1205.3005)."}, "notes": ["The bands, and so the gap, were made self-consistent with spin–orbit coupling, with no atom moved.", "The remaining notes are on the crystal's structure and ground state.", "Nearly all the compounds of Po from which the hull is built are copies of like elements' compounds, so a missing competing phase is likelier than usual.", "The ground state's two gaps alone don't show whether spin–orbit coupling has inverted the bands.", "Without spin–orbit coupling, the gap in r²SCAN+rVV10 of a compound of Pb, Bi or Po can be far wider than the real one, as it is in PbTe and Bi₂Te₃.", "With spin–orbit coupling a gap in r²SCAN+rVV10 is usually too narrow, unless the bands are inverted, so it needn't be nearer the real one than the gap without."], "caution": "Some of these results are doubtful; see the notes after them.", "values": {"r²SCAN_gap_without_the_coupling_eV": 0.66, "r²SCAN_gap_with_the_coupling_eV": 0.44, "valence_top_at": "R", "conduction_bottom_at": "Γ", "valence_split_off_energy_eV": 0.99, "valence_spin_splitting_meV": 1, "conduction_spin_splitting_meV": 0, "conduction_spin_splitting_coefficient_α_eV_Å": "under 0.05"}, "structure": {"cell": {"a": 6.311}, "sites": [["Ta", "1a", 0, 0, 0], ["Au", "3d", 0.5, 0, 0], ["Po", "4e", 0.2598, 0.2598, 0.2598]], "relaxed_in": "r²SCAN+rVV10", "starting_structure": "a guess, made by putting other elements into another crystal's structure, with its cell estimated from like compounds, by learned potentials and a fit to DFT's volumes"}, "ground_state": {"method": "r²SCAN+rVV10", "program": "dft", "energy_above_hull_meV_per_atom": 64, "magnetic_order": "none"}, "notes_on_the_results": {"notes": ["In so narrow a gap the coupling may have inverted the bands, which this calculation doesn't check.", "Without the coupling, the valence edge at R is a threefold level. With it, the edge there is fourfold, counting spins, and a twofold level lies 987 meV lower, which is the split-off energy.", "Without the coupling, the conduction edge isn't a threefold level that lies clear of the other bands, so it gets no split-off energy.", "Spins at the valence edge: the band's two branches lie within 1 meV of each other. At R the level is fourfold, or nearly, so no one linear coefficient describes it. In the directions that were tried, a step of 0.004 Å⁻¹ parts the two levels nearest the gap as an α of up to 0.07 eV Å would, which doesn't count.", "Spins at the conduction edge: the band's two branches lie within 1 meV of each other. Near Γ they have no splitting that is linear in k, or one with a coefficient under 0.05 eV Å."]}, "run_times": {"this_property": ["r²SCAN single point, 2 runs (8 atoms): 4 s (54 k-points) and 8 s (256 k-points) on 4 vCPUs (AMD EPYC).", "r²SCAN single point with band energies, 2 runs (8 atoms, 5×5×5 k-mesh): 9 s (bands at 11 k-points) and 15 s (bands at 36 k-points) on 4 vCPUs (AMD EPYC).", "r²SCAN+SOC single point with band energies (8 atoms, 54 k-points, with a search for the band edges over many further k-points): 88 s on 16 vCPUs (AMD EPYC).", "Together these used 26 vCPU-minutes."]}}